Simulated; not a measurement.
{"formula": "CuAsS2", "space_group": "Pnma", "property": "Bader charges", "method": {"name": "r²SCAN+rVV10, with Bader's analysis of the density", "program": "our DFT code", "known_error": "In our tests on over 100 crystals, our DFT code's and VASP's mean charges of an element differed by 0.01 e in the median, and by about 0.3 e at most, in perchlorates, where our DFT code's match a calculation with all the electrons."}, "notes": ["Sites are numbered by element in the order of the structure's list, and are given only where an element's atoms differ by 0.05 e or more.", "A Bader charge is not an oxidation state: in a salt it's usually smaller, and in an alloy it also counts how the atoms share the space.", "Our own script averages the atoms' charges, and gives any maximum of the density on a bond between two like atoms of a non-metal or metalloid to those atoms.", "The remaining notes are on the crystal's structure and ground state.", "r²SCAN+rVV10 puts Cu's and Ag's filled d levels too high, so such a compound's gap is typically 0.6 to 1.1 eV too narrow, and can close."], "values": {"mean_charges_e": {"Cu": 0.57, "As": 0.83, "S": -0.7}, "charges_of_unlike_sites_e": {"S1": -0.74, "S2": -0.65}, "mean_basin_volumes_Å3": {"Cu": 13.0, "As": 18.8, "S": 22.0}}, "structure": {"cell": {"a": 5.885, "b": 3.595, "c": 14.305}, "sites": [["Cu", "4c", 0.2448, 0.25, 0.1765], ["As", "4c", 0.2477, 0.25, 0.9298], ["S", "4c", 0.1208, 0.25, 0.5969], ["S", "4c", 0.3635, 0.25, 0.3265]], "relaxed_in": "r²SCAN+rVV10", "starting_structure": "a calculated one from the Alexandria database"}, "ground_state": {"method": "r²SCAN+rVV10", "program": "our DFT code", "energy_above_hull_meV_per_atom": 47, "magnetic_order": "none"}, "run_times": {"this_property": ["Our DFT code, r²SCAN+rVV10 single point with Bader charges (16 atoms, 140 k-points): 14 s on 16 vCPUs (AMD EPYC)."]}}